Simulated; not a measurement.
{"material": "amorphous SiO₂/largely crystalline HfO₂ with an oxide layer of 50% Sc and 50% Y", "family": "dipole layers between amorphous silica and largely crystalline hafnia", "design": {"dopant": "Y", "codopant": "Sc", "share": 50}, "added_cations_1e14_per_cm2": {"Sc": 3.63, "Y": 3.63}, "method": "Learned potentials made this structure. NEP89 quenched the two films, and PET-MAD relaxed them, and then, with every mass set to 25 u, melted the middle of the stack at 5000 K, held it at 3200 K for 4.5 ps, cooled it to 1400 K in 9 ps and then to 100 K, and relaxed it. r²SCAN at 500 eV (PAW, Γ point, dipole correction) then relaxed it for up to 12 steps, towards 0.12 eV/Å. Atoms tagged 0 stayed where the potentials put them, and those tagged 2 moved as one body. The undoped stacks' and crystalline oxides' values were calculated beforehand in the DFT code, with the same PAW files. A threshold shift is the vacuum step of a blank, which is the same stack with a layer of HfO₂, less this stack's.", "check_against_measurements": "This method missed its check: for six elements, differences between mean shifts were 0.32 V off, where 0.25 was allowed and predicting no change gives 0.44. That supports a large change's direction, and not its size. The other quantities are unchecked. Measured with Sc alone, in other stacks: −0.05 V for a whole film of its oxide, with fixed charge taken out (Adachi et al., ECS Transactions 11(4), 157, 2007). Measured with Y alone, in other stacks: −0.14 V for 0.1 nm of its oxide, and −0.22 V for 0.7 nm (Zheng et al., IEEE Transactions on Electron Devices, 2022).", "limits": "There is no silicon channel, gate metal or fixed charge, and the layer was put at the interface by hand. The potentials have no explicit long-range electrostatics. PET-MAD's energies favour large dipoles more than r²SCAN's do, so it probably exaggerates differences between layers. The slab's free faces can set its gap. The melt's height is fixed by an assumed volume for each oxide, which the added thickness mostly repeats.", "note": "This is one small glass. Its step scatters from glass to glass by 0.6 to 1.2 V, depending on the layer, so only the mean of many is a prediction. A state's shares are as the DFT code divides it among the atoms, and another division would give other shares.", "zero_of_the_shifts": "The blank only adds HfO₂ to HfO₂, which should shift nothing, yet its vacuum step lies 0.26 ± 0.05 V from that of the stack with no layer, for an unknown cause. So the zero of these shifts is unsure by about that much, and those from the blank were mostly more negative than the measured ones.", "threshold_shift_of_all_cells_V": {"mean": -0.287, "standard_error": 0.081, "cells": 128, "mean_from_the_stack_with_no_layer": -0.023}, "r2SCAN": {"vacuum_step_hafnia_less_silica_eV": -0.626, "slab_gap_eV": 4.207, "highest_filled_state_shares": {"O": 0.95, "Si": 0.0, "Hf": 0.04, "Sc": 0.0, "Y": 0.0}, "lowest_empty_state_shares": {"O": 0.36, "Si": 0.03, "Hf": 0.03, "Sc": 0.5, "Y": 0.09}, "threshold_shift_V": -0.796, "largest_force_left_eV_per_angstrom": 0.094, "dopants": {"Sc": {"effective_coordination_number": 5.38, "oxygen_bond_angstrom": 2.103, "share_of_its_oxygens_on_Si": 0.35, "share_of_its_oxygens_on_Hf": 0.65}, "Y": {"effective_coordination_number": 4.56, "oxygen_bond_angstrom": 2.212, "share_of_its_oxygens_on_Si": 0.67, "share_of_its_oxygens_on_Hf": 0.5}}, "Si_O_Si_bridges": 40, "oxygens_on_one_Si": 16, "O_O_bonds": 0}, "structure_from_the_learned_potentials": {"cell_angstrom": [10.5, 10.5, 29.0], "elements": "O O Si O O O O O O Si Si O Si Si Si O O O Si O O O Si O O O Si Si O O Si O O O Si O Si O O Si O O O O O Si O Si O Si Si O O Si Si Si O O O O O Si O O O O Si Si O O O O Hf Hf O Hf O O Hf O Hf O O Hf Hf O Hf O Hf O O O O O O Hf O O O O O Hf O Hf O O Hf Hf O O Hf O O O O O O O O O Hf O O O O Hf O O Hf Hf Hf O O Hf O Hf Hf O O O O O Hf O O Sc O O O Y Sc Y Sc O O O O Sc Y O O O Y O", "tags": "10000100011111010100010000011110100100011101110110011100100100010010101011121212111122212122221111112211112121212221212212112212111122222222112211111111111111111111", "positions_angstrom": [[5.503, 4.372, 10.239], [2.27, 1.735, 8.396], [4.449, 5.534, 6.198], [8.019, 7.15, 5.206], [8.524, 3.012, 6.43], [9.921, 7.016, 10.185], [5.318, 6.712, 5.457], [0.569, 9.319, 8.646], [6.514, 10.289, 7.696], [2.835, 0.762, 9.574], [2.496, 7.612, 11.874], [5.537, 10.238, 11.868], [0.067, 2.392, 12.766], [0.81, 10.313, 11.803], [6.81, 8.898, 8.513], [9.247, 2.676, 13.662], [5.598, 1.404, 5.833], [8.32, 9.047, 9.159], [6.651, 0.181, 6.098], [6.735, 7.722, 7.404], [9.37, 0.597, 7.849], [3.876, 3.887, 14.998], [8.494, 4.187, 7.543], [1.124, 5.967, 8.321], [9.398, 8.479, 6.897], [2.342, 7.92, 7.175], [1.857, 1.486, 6.808], [9.713, 3.686, 10.22], [4.125, 1.375, 10.344], [2.166, 6.511, 13.034], [6.722, 3.809, 11.258], [7.057, 4.287, 8.243], [3.204, 6.264, 16.118], [2.818, 5.676, 6.104], [5.484, 4.293, 8.588], [1.256, 3.443, 13.069], [4.62, 2.615, 6.331], [8.17, 0.663, 5.661], [8.886, 5.684, 7.127], [5.51, 8.67, 11.393], [1.614, 8.932, 12.202], [5.867, 8.632, 9.793], [1.88, 10.378, 6.576], [4.06, 8.026, 11.686], [10.095, 2.434, 11.163], [0.733, 6.184, 9.869], [4.791, 5.529, 7.794], [4.388, 5.438, 15.344], [4.382, 1.956, 12.972], [1.972, 9.331, 7.81], [1.638, 6.504, 6.855], [8.213, 4.164, 10.728], [9.836, 9.921, 11.356], [9.013, 7.038, 14.869], [9.27, 1.555, 6.526], [6.573, 7.714, 5.784], [2.086, 6.844, 10.504], [0.367, 1.914, 6.249], [4.869, 4.063, 5.598], [6.428, 2.202, 11.344], [4.868, 2.918, 7.932], [9.285, 6.987, 6.244], [3.149, 9.836, 8.802], [9.92, 7.625, 13.662], [9.59, 3.572, 8.571], [6.321, 9.27, 5.311], [5.103, 1.287, 11.647], [9.541, 9.507, 8.153], [1.712, 0.542, 10.678], [3.066, 2.214, 6.011], [0.453, 4.705, 10.498], [0.346, 6.641, 5.853], [4.864, 4.282, 19.679], [8.327, 4.232, 19.701], [10.223, 8.47, 19.393], [3.095, 0.723, 22.257], [10.168, 3.208, 20.056], [8.345, 9.815, 21.778], [4.903, 9.554, 19.702], [6.594, 7.41, 23.792], [3.104, 1.824, 18.436], [8.459, 2.724, 18.193], [10.043, 5.729, 20.074], [4.708, 1.892, 15.026], [10.095, 5.97, 22.268], [3.091, 4.596, 23.742], [8.348, 3.306, 23.365], [3.077, 3.236, 19.924], [4.846, 8.558, 23.362], [6.622, 0.424, 20.128], [1.346, 7.087, 21.976], [4.844, 1.841, 21.972], [4.846, 7.089, 21.974], [3.093, 9.847, 23.725], [7.935, 0.154, 17.903], [8.27, 9.527, 19.562], [2.758, 9.134, 14.864], [1.295, 5.965, 18.192], [3.232, 1.304, 16.331], [8.153, 8.075, 17.945], [10.094, 7.409, 23.791], [3.095, 5.97, 22.268], [3.083, 0.473, 20.106], [10.217, 1.851, 18.623], [6.536, 8.381, 19.818], [9.983, 0.433, 20.062], [6.594, 5.973, 22.265], [3.152, 6.888, 18.254], [10.099, 2.156, 23.785], [4.497, 5.989, 13.773], [8.345, 8.56, 23.363], [6.632, 5.653, 20.156], [8.35, 4.565, 21.785], [1.349, 1.84, 21.966], [1.341, 9.812, 21.778], [10.056, 7.001, 16.136], [6.597, 9.852, 23.734], [4.774, 0.349, 18.178], [4.85, 9.813, 21.779], [10.1, 4.599, 23.743], [1.467, 9.562, 19.555], [3.095, 2.153, 23.792], [8.294, 5.528, 18.136], [1.322, 3.036, 18.125], [4.841, 4.563, 21.786], [4.844, 3.306, 23.367], [8.369, 5.592, 14.451], [6.596, 4.599, 23.736], [1.369, 4.46, 19.667], [3.574, 9.766, 16.462], [9.859, 6.813, 18.244], [3.2, 8.39, 19.744], [8.344, 7.089, 21.974], [10.097, 0.721, 22.258], [6.595, 2.159, 23.788], [1.345, 8.556, 23.363], [6.595, 0.724, 22.26], [3.098, 7.407, 23.794], [10.094, 9.85, 23.733], [8.346, 1.84, 21.972], [1.332, 0.502, 18.196], [3.047, 5.741, 20.09], [1.348, 3.305, 23.364], [1.345, 4.561, 21.783], [5.272, 10.409, 15.395], [7.763, 3.637, 14.374], [5.01, 8.364, 17.517], [6.588, 4.438, 12.762], [6.599, 3.165, 19.948], [6.85, 9.335, 16.479], [6.45, 6.396, 13.838], [8.947, 8.108, 11.658], [6.582, 6.76, 18.479], [2.139, 8.551, 17.482], [7.637, 7.935, 14.988], [4.834, 5.73, 18.272], [6.669, 7.817, 12.183], [6.578, 1.759, 18.514], [3.08, 4.367, 12.911], [4.844, 2.9, 18.11], [6.513, 2.485, 15.379], [5.937, 5.661, 15.732], [1.558, 7.477, 14.968], [0.68, 0.888, 13.018]]}, "structure_after_r2SCAN": {"cell_angstrom": [10.5, 10.5, 29.0], "elements": "O O Si O O O O O O Si Si O Si Si Si O O O Si O O O Si O O O Si Si O O Si O O O Si O Si O O Si O O O O O Si O Si O Si Si O O Si Si Si O O O O O Si O O O O Si Si O O O O Hf Hf O Hf O O Hf O Hf O O Hf Hf O Hf O Hf O O O O O O Hf O O O O O Hf O Hf O O Hf Hf O O Hf O O O O O O O O O Hf O O O O Hf O O Hf Hf Hf O O Hf O Hf Hf O O O O O Hf O O Sc O O O Y Sc Y Sc O O O O Sc Y O O O Y O", "tags": "10000100011111010100010000011110100100011101110110011100100100010010101011121212111122212122221111112211112121212221212212112212111122222222112211111111111111111111", "positions_angstrom": [[5.502, 4.365, 10.238], [2.27, 1.735, 8.396], [4.449, 5.534, 6.198], [8.019, 7.15, 5.206], [8.524, 3.012, 6.43], [9.864, 7.031, 10.059], [5.318, 6.712, 5.457], [0.569, 9.319, 8.646], [6.514, 10.289, 7.696], [2.867, 0.77, 9.56], [2.448, 7.688, 11.752], [5.573, 10.273, 11.826], [0.015, 2.386, 12.79], [0.754, 10.372, 11.703], [6.81, 8.898, 8.513], [9.227, 2.652, 13.742], [5.598, 1.404, 5.833], [8.309, 9.047, 9.15], [6.651, 0.181, 6.098], [6.735, 7.722, 7.404], [9.37, 0.597, 7.849], [3.794, 4.055, 14.714], [8.494, 4.187, 7.543], [1.124, 5.967, 8.321], [9.398, 8.479, 6.897], [2.342, 7.92, 7.175], [1.857, 1.486, 6.808], [9.704, 3.724, 10.225], [4.196, 1.369, 10.249], [2.106, 6.524, 12.835], [6.745, 3.783, 11.234], [7.057, 4.287, 8.243], [3.045, 6.404, 15.652], [2.818, 5.676, 6.104], [5.484, 4.293, 8.588], [1.226, 3.41, 13.05], [4.62, 2.615, 6.331], [8.17, 0.663, 5.661], [8.886, 5.684, 7.127], [5.45, 8.73, 11.303], [1.467, 8.938, 12.06], [5.784, 8.69, 9.707], [1.88, 10.378, 6.576], [3.975, 8.169, 11.553], [10.045, 2.479, 11.189], [0.702, 6.221, 9.84], [4.791, 5.529, 7.794], [4.297, 5.611, 14.991], [4.406, 2.089, 12.812], [1.972, 9.331, 7.81], [1.638, 6.504, 6.855], [8.21, 4.232, 10.698], [9.804, 10.044, 11.141], [8.956, 7.096, 14.503], [9.27, 1.555, 6.526], [6.573, 7.714, 5.784], [2.065, 6.929, 10.373], [0.367, 1.914, 6.249], [4.869, 4.063, 5.598], [6.509, 2.171, 11.235], [4.868, 2.918, 7.932], [9.285, 6.987, 6.244], [3.149, 9.836, 8.802], [9.884, 7.609, 13.291], [9.59, 3.572, 8.571], [6.321, 9.27, 5.311], [5.147, 1.323, 11.57], [9.541, 9.507, 8.153], [1.771, 0.634, 10.706], [3.066, 2.214, 6.011], [0.456, 4.745, 10.504], [0.346, 6.641, 5.853], [4.59, 4.338, 19.059], [8.052, 4.327, 19.076], [10.001, 8.549, 18.905], [2.822, 0.775, 21.646], [9.868, 3.251, 19.438], [8.071, 9.867, 21.167], [4.711, 9.633, 19.103], [6.32, 7.462, 23.18], [2.784, 1.865, 17.842], [8.233, 2.925, 17.487], [9.773, 5.766, 19.502], [4.572, 2.113, 14.891], [9.821, 6.022, 21.657], [2.817, 4.648, 23.131], [8.074, 3.358, 22.753], [2.817, 3.29, 19.305], [4.572, 8.61, 22.751], [6.382, 0.494, 19.488], [1.072, 7.139, 21.365], [4.57, 1.893, 21.36], [4.572, 7.141, 21.362], [2.819, 9.899, 23.114], [7.852, 0.324, 17.335], [8.028, 9.632, 19.014], [2.943, 9.047, 14.267], [1.032, 6.029, 17.643], [2.951, 1.297, 15.772], [7.943, 8.207, 17.411], [9.82, 7.461, 23.18], [2.821, 6.022, 21.657], [2.792, 0.548, 19.508], [9.897, 1.895, 17.994], [6.305, 8.436, 19.256], [9.703, 0.519, 19.484], [6.32, 6.025, 21.654], [2.854, 6.944, 17.738], [9.825, 2.208, 23.174], [4.5, 6.017, 13.389], [8.071, 8.612, 22.752], [6.368, 5.704, 19.526], [8.076, 4.617, 21.174], [1.075, 1.892, 21.355], [1.067, 9.864, 21.167], [9.956, 7.198, 15.765], [6.324, 9.904, 23.123], [4.515, 0.472, 17.627], [4.577, 9.865, 21.168], [9.826, 4.651, 23.131], [1.223, 9.661, 19.0], [2.821, 2.205, 23.18], [8.056, 5.654, 17.535], [1.026, 3.083, 17.52], [4.567, 4.615, 21.174], [4.571, 3.358, 22.755], [8.347, 5.616, 14.252], [6.322, 4.651, 23.125], [1.085, 4.476, 19.07], [3.535, 9.802, 15.895], [9.615, 6.921, 17.777], [2.959, 8.483, 19.126], [8.07, 7.141, 21.363], [9.823, 0.773, 21.647], [6.321, 2.211, 23.176], [1.072, 8.608, 22.751], [6.321, 0.776, 21.648], [2.824, 7.459, 23.183], [9.821, 9.902, 23.122], [8.073, 1.892, 21.36], [1.023, 0.557, 17.615], [2.764, 5.784, 19.514], [1.074, 3.357, 22.753], [1.072, 4.613, 21.172], [5.219, 10.632, 14.975], [7.783, 3.666, 14.484], [4.946, 8.516, 16.935], [6.617, 4.349, 12.75], [6.316, 3.222, 19.219], [6.819, 9.492, 15.901], [6.444, 6.369, 13.524], [8.872, 8.231, 11.437], [6.324, 6.857, 17.817], [1.964, 8.632, 16.81], [7.597, 8.004, 14.512], [4.544, 5.834, 17.725], [6.609, 7.8, 11.967], [6.35, 1.902, 17.735], [2.952, 4.434, 12.646], [4.5, 2.994, 17.363], [6.428, 2.551, 15.413], [5.822, 5.894, 15.466], [1.439, 7.667, 14.645], [0.567, 0.85, 12.99]]}, "run_times": ["melt and quench of 2 cells with the learned potential PET-MAD, 64 runs (164 atoms): 2,066 to 5,312 s each on 4 vCPUs (AMD EPYC, Intel Xeon).", "r²SCAN relaxation, 128 runs (164 atoms): 88 to 698 s each on 16 vCPUs (AMD EPYC, Intel Xeon).", "HSE06 single point, 4 runs (164 atoms): 453 to 908 s each on 16 vCPUs (AMD EPYC, Intel Xeon)."]}